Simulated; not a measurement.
{"formula": "SrLaMnN4", "space_group": "P2_1/m", "property": "large polarons", "method": {"name": "r²SCAN, by Fröhlich's model and Feynman's solution of it, from the band masses, the Born charges and the vibrations at Γ", "program": "dft", "known_error": "In our tests on six simple semiconductors and halides, the electrons' coupling lay within 20% of the value that follows from measurements in five (listed by Devreese, arXiv:cond-mat/0004497) and was half of it in CuCl (whose measured phonon we took from memory), and holes, edges of d or f bands and compounds of Pb, Bi or Po weren't tested."}, "notes": ["Masses are in electron masses, at the polar phonons' energy from each band edge, and α is the Fröhlich coupling. The model leaves out short-range forces, which can trap a carrier whatever its α.", "Here k is in the reciprocal vectors of the cell that is given.", "The remaining notes are on the crystal's structure and ground state.", "The gap in r²SCAN is typically 20 to 30% too narrow, by our tests."], "caution": "Some of these results are doubtful; see the notes after them.", "values": {"electron_frohlich_coupling": 2.87, "electron_polaron_binding_meV": 115, "electron_polaron_mass_m_e": 3.1, "hole_frohlich_coupling": null, "hole_polaron_binding_meV": null, "hole_polaron_mass_m_e": null, "mean_longitudinal_polar_phonon_meV": 38}, "structure": {"cell": {"a": 5.777, "b": 5.438, "c": 7.274, "beta": 106.37}, "sites": [["Sr", "2e", 0.2195, 0.25, 0.4404], ["La", "2e", 0.2683, 0.25, 0.9588], ["Mn", "2e", 0.7169, 0.25, 0.7927], ["N", "2e", 0.8702, 0.25, 0.0278], ["N", "2e", 0.9188, 0.25, 0.6643], ["N", "4f", 0.4627, 0.5048, 0.2504]], "relaxed_in": "r²SCAN", "starting_structure": "a calculated one from the Alexandria database"}, "ground_state": {"method": "r²SCAN", "program": "dft", "energy_above_hull_meV_per_atom": 71, "magnetic_order": "none"}, "notes_on_the_results": {"notes": ["ε∞ is 5.93 and ε₀ is 18.3, and 1/ε∞ − 1/ε₀, as a mean over directions, is 0.112. The longitudinal polar modes that screen most lie between 18 and 109 meV. One mean stands for them only roughly.", "Electrons, at a point near k = (0.18, 0, 0): the conductivity mass is 1.5, and α uses ⟨√m⟩² = 1.7. Summed over the polar modes, α is 2.87, and with a mean phonon of 38 meV the length √(ħ/2mω) is 7.7 Å. The polaron is bound by 115 meV, and its mass is 3.1. With the band's anisotropy, the coupling is taken to add to the polaron's mass as α = 3.23 would in a round band. By direction and band, the masses run from about 1.1 to 4.3 or more, so one mass stands for them only roughly.", "Holes, at a point near k = (0.35, 0, 0.25): the conductivity mass is 1.8, and α uses ⟨√m⟩² = 1.8. Summed over the polar modes, α is 3.05, and with a mean phonon of 38 meV the length √(ħ/2mω) is 7.4 Å. The polaron is bound by 121 meV, and its mass is 3.5. None of these numbers for the holes counts as a value, since in r²SCAN another valley at a point near k = (0.5, 0.38, −0.5), or a flat stretch of the band, lies within 0.05 eV of their edge, and the model leaves that out.", "With so narrow a calculated gap, ε∞ and a light band's mass can be far off, and the polarons' values with them."]}, "run_times": {"this_property": ["r²SCAN DFPT Γ-point phonons, permittivity and Born charges with their ground state (14 atoms, 96 k-points, further k-points of its own for the field's response): 2.0 min on 16 vCPUs (Intel Xeon).", "r²SCAN single point with band energies, 2 runs (14 atoms, 48 k-points, bands at 197 k-points): 8 to 17 s each on 16 vCPUs.", "r²SCAN single point with band energies, 4 runs (14 atoms, 48 k-points): from 12 s (bands at 1 k-point) to 20 s (bands at 27 k-points) on 4 vCPUs (Intel Xeon), summing to 64 s.", "Together these used 44 vCPU-minutes."]}}